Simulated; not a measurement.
{"formula": "C6H13NO4", "space_group": "P2/c", "property": "refractive index and optical absorption", "method": {"name": "r²SCAN+rVV10 by independent particles, moved to HSE06's gap, without excitons, local fields, phonons or spin–orbit coupling", "program": "dft", "known_error": "In our tests on 54 crystals with direct gaps over 1.2 eV, it missed the refractive index measured below the gap by 3% on average, while Abbe numbers were about a quarter too high, and absorption near the edge was often only half the measured."}, "notes": ["Local fields would lower the index and the absorption most for light polarised perpendicular to its chains.", "Coordinates of k are in the reciprocal axes of the conventional cell.", "The remaining notes are on the crystal's structure and ground state.", "Another structure of this formula may hold other molecules, as an isomer does, and then isn't a form of the same compound.", "The gap in r²SCAN+rVV10 is typically 20 to 30% too narrow, by our tests."], "caution": "Some of these results are doubtful; see the notes after them.", "structure": {"cell": {"a": 8.404, "b": 5.45, "c": 10.916, "beta": 123.72}, "sites": [["C", "4g", 0.0456, 0.1003, 0.3336], ["C", "4g", 0.3533, 0.4105, 0.747], ["C", "4g", 0.407, 0.2721, 0.1159], ["H", "2a", 0, 0, 0], ["H", "4g", 0.2523, 0.4721, 0.252], ["H", "4g", 0.2829, 0.3042, 0.6459], ["H", "4g", 0.3096, 0.1475, 0.1204], ["H", "4g", 0.3291, 0.391, 0.0198], ["H", "4g", 0.4266, 0.2904, 0.8427], ["H", "4g", 0.4809, 0.1721, 0.3844], ["O", "4g", 0.0625, 0.0048, 0.1299], ["O", "4g", 0.2058, 0.1896, 0.417], ["N", "2f", 0.5, 0.4304, 0.25]], "relaxed_in": "r²SCAN+rVV10", "starting_structure": "a measured one from the Crystallography Open Database"}, "values": {"refractive_index_at_long_wavelengths": 1.52, "electronic_permittivity": 2.32, "refractive_index_at_589_nm": 1.54, "refractive_index_at_589_nm_by_polarisation": {"along b": 1.49, "at 16° from c": 1.54, "at 18° from a": 1.58}, "birefringence_at_long_wavelengths": 0.088, "birefringence_at_589_nm": 0.094, "abbe_number": 64, "onset_of_direct_absorption_at_1_per_μm_eV": 5.71, "onset_above_band_gap_eV": 0.25, "onset_of_direct_absorption_at_10_per_μm_eV": 7.05, "direct_absorption_at_589_nm_per_μm": 0, "efficiency_of_an_ideal_solar_cell_0.5_μm_thick_by_direct_absorption_percent": 0.0}, "ground_state": {"method": "r²SCAN+rVV10", "program": "dft", "energy_above_hull_meV_per_atom": 154, "magnetic_order": "none"}, "notes_on_the_results": {"notes": ["Every transition is moved up by 1.31 eV, which makes the least direct gap 5.49 eV, as in HSE06. The band gap in HSE06 is 5.46 eV, and without phonons nothing is absorbed between the two.", "The transition across r²SCAN+rVV10's least direct gap, at the zone-boundary point k = (0.5, 0.5, 0), is forbidden or nearly so: its Kane energy 2|p|²/m is under 0.01 eV. The first transition at that point whose mean Kane energy is 1 eV or more lies 1.66 eV higher.", "Some polarisation reaches 1 per μm at 5.69 eV, but from 6.03 to 6.50 eV none does, and only at 6.97 eV do they all. The first polarisation lies along b and the last along a, 90° apart. In between, the strongest absorption falls back to 0.00 per μm, at 6.35 eV.", "Up to 12 eV, the mean ε₂, smoothed, has peaks of 1.9 at 7.2 eV, 1.3 at 7.6 eV and 1.7 at 9.6 eV.", "A weaker band lies below the main absorption, and the onset at 1 per μm may be either's.", "The onsets share the error of HSE06's gap. In our tests on crystals other than halides to which it gave 4 to 6 eV, HSE06 missed 14 measured band gaps by 0.4 eV on average, nearly always too narrow, and 28 edges of absorption by as much, either way.", "The remaining notes are on the crystal's structure and ground state.", "Its volume ends 5% smaller than in the measured structure from which it began. The calculation leaves out thermal and zero-point expansion.", "Another structure of this formula, a measured one (COD 2211746) in space group P2/c too but with its atoms arranged differently, lies 44 meV per atom below the crystal."]}, "run_times": {"this_property": ["HSE06 single point with band energies (48 atoms, 18 k-points, bands at 6 k-points): 28 s on 16 vCPUs (AMD EPYC).", "r²SCAN+rVV10 single point with independent-particle optics, 2 runs (48 atoms, 50 k-points): 17 s (1 k-point for the optics, 70 empty bands) and 2.6 min (108 empty bands) on 16 vCPUs (AMD EPYC).", "Together these used 54 vCPU-minutes."]}}